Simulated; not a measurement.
{"formula": "KSi2P3", "space_group": "C2/c", "property": "an insulator's optical gap, which is its quasiparticle gap less the exciton's binding", "method": {"name": "G₀W₀ with the Wannier–Mott model, starting from the crystal as relaxed in r²SCAN", "program": "dft", "as_run": ["Optical gap by G₀W₀, with the Wannier–Mott model in place of the Bethe–Salpeter equation, in the DFT code, from r²SCAN's states on its structure from r²SCAN. Spin–orbit coupling, phonons and the ions' screening are left out."], "by_quantity": ["optical gap: G₀W₀ and the Wannier–Mott model, for the lowest exciton, which may be dark or indirect; estimated for the indirect exciton, with the direct one at 1.98 eV, and with the binding by the Wannier–Mott model"], "in_general": "The lowest singlet exciton's binding energy is taken off G₀W₀'s gap from r²SCAN, which copper can make 1 eV too low. Spin–orbit coupling, phonons and the ions' screening are left out. The result missed 45 measured optical gaps above 3 eV by 0.4 eV on average, against HSE06's 0.8. It was 0.3 eV too high in d⁰ and f⁰ oxides under 5 eV, probably partly because our basis is incomplete, and averaged 0.3 too low above 5 eV. The DFT code calculates the quasiparticle levels and solves the equation. Our own scripts extrapolate both in k-points and basis, subtract the binding from the gap, and use the Wannier–Mott formula for an exciton that is too wide.", "caveats": ["Those differ slightly, which adds to the error of any difference between the runs, and can by itself fail a check.", "No parameter was fitted to measurement, but r²SCAN is G₀W₀'s usual start here because it came nearest to measured gaps in tests, which may have included this crystal."]}, "notes": ["Optical gap by G₀W₀, with the Wannier–Mott model in place of the Bethe–Salpeter equation, in the DFT code, from r²SCAN's states on its structure from r²SCAN. Spin–orbit coupling, phonons and the ions' screening are left out."], "caution": "Some of these results are doubtful; see the notes after them.", "values": {"optical_gap_by_G₀W₀_and_the_Wannier–Mott_model_in_eV": "1.88 (estimated for the indirect exciton, with the direct one at 1.98 eV, and with the binding by the Wannier–Mott model)", "energy_of_the_lowest_direct_exciton_by_G₀W₀_and_the_Wannier–Mott_model_in_eV": 1.98, "excess_of_the_least_direct_gap_over_the_band_gap_by_G₀W₀_before_the_exciton_in_eV": 0.1, "binding_energy_of_the_exciton_that_the_optical_gap_counts_in_eV": "0.1 (by the Wannier–Mott model)", "band_gap_by_G₀W₀_before_the_exciton_in_eV": 1.98, "is_found_to_have_a_dark_or_weak_lowest_exciton_with_no_bright_line_within_0.4_eV_(counted_as_no_if_its_brightness_isn't_calculated)": false}, "structure": {"cell": {"a": 10.17, "b": 10.169, "c": 21.15, "beta": 96.91}, "sites": [["K", "8f", 0.0791, 0.1877, 0.0678], ["K", "8f", 0.1703, 0.4371, 0.432], ["Si", "4e", 0, 0.0605, 0.25], ["Si", "4e", 0, 0.5643, 0.25], ["Si", "8f", 0.0311, 0.1876, 0.874], ["Si", "8f", 0.2191, 0.4376, 0.6265], ["Si", "8f", 0.2481, 0.1876, 0.75], ["P", "8f", 0.0786, 0.3129, 0.5637], ["P", "8f", 0.1019, 0.4306, 0.185], ["P", "8f", 0.1155, 0.0554, 0.6838], ["P", "8f", 0.1345, 0.1942, 0.3151], ["P", "8f", 0.1487, 0.3197, 0.8162], ["P", "8f", 0.1719, 0.0624, 0.9364]], "relaxed_in": "r²SCAN", "starting_structure": "a measured one from the Crystallography Open Database"}, "notes_on_the_results": {"notes": ["Band gap by G₀W₀: 1.98 eV, indirect, from a point near k = (0.27, 0.27, 0) to Γ. At their nearest, the two edges' k-points lie 0.23 Å⁻¹ apart. The least direct gap is 2.08 eV, at Γ. Here k is in the reciprocal axes of the conventional cell.", "The exciton is too wide for the equation's k-meshes, so its binding there isn't settled. The Wannier–Mott model stands in, with r²SCAN's masses and an electronic permittivity of 7.09 by perturbation theory. It gives a binding energy of 0.10 eV. These bands suit that model poorly, so the value is rough. The exciton's brightness isn't calculated.", "Optical gap: 1.88 eV, with a numerical error of about 0.07 eV. That is an estimate of the indirect exciton's energy. Only the direct exciton is calculated, which lies at 1.98 eV, and the indirect one is taken to be bound as strongly. Light makes an indirect exciton only with a phonon, so absorption begins weakly."], "on_the_method": {"caveats": ["The exciton is too wide for the equation's k-meshes, so its binding there isn't settled. The Wannier–Mott model stands in, with r²SCAN's masses and an electronic permittivity of 7.09 by perturbation theory. It gives a binding energy of 0.10 eV. These bands suit that model poorly, so the value is rough.", "Optical gap: 1.88 eV, with a numerical error of about 0.07 eV. That is an estimate of the indirect exciton's energy."], "uncertainty_of_the_calculation": {"optical gap": "0.07 eV"}}}, "run_times": {"this_calculation": ["G₀W₀@r²SCAN quasiparticle energies with their ground state (48 atoms, 2 k-points, 2,593 bands, 100 eV screening cutoff): 78 s on 16 vCPUs (Intel Xeon).", "G₀W₀@r²SCAN quasiparticle energies with their ground state, 2 runs (48 atoms, 2,593 bands, 100 eV screening cutoff): 2.5 min (4 k-points) and 5.5 min (16 k-points) on 60 vCPUs (AMD EPYC).", "G₀W₀@r²SCAN quasiparticle energies with their ground state (48 atoms, 2 k-points, 2,781 bands, 105 eV screening cutoff): 23 min on 16 vCPUs (Intel Xeon).", "G₀W₀@r²SCAN quasiparticle energies with their ground state, 2 runs (48 atoms, 2 k-points): 26 min (5,353 bands, 165 eV screening cutoff) and 1.9 h (8,173 bands, 220 eV screening cutoff) on 60 vCPUs (AMD EPYC).", "G₀W₀@r²SCAN quasiparticle energies with their ground state, out of memory (48 atoms, 2 k-points, 260 eV screening cutoff): 4 s on 60 vCPUs (AMD EPYC).", "r²SCAN single point with band energies, 3 runs (48 atoms): from 9 s (15 k-points, bands at 3 k-points) to 47 s (48 k-points, bands at 53 k-points) on 16 vCPUs (AMD EPYC), summing to 78 s.", "r²SCAN DFPT permittivity and Born charges with their ground state (48 atoms, 48 k-points, 96-point k-mesh for the field's response in a reduced basis): 14 min on 16 vCPUs (AMD EPYC).", "BSE@r²SCAN singlet and triplet excitons with their ground state and RPA screening, 3 runs (48 atoms, 19 valence and 10 conduction bands, 872 empty bands in the screening, 50 eV screening cutoff): from 2.2 min (9 k-points) to 5.6 min (16 k-points) on 16 vCPUs (AMD EPYC), summing to 11 min.", "Together these used 164 vCPU-hours."]}}